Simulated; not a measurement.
{"formula": "La2GaAl", "space_group": "Amm2", "property": "optical response and colour of a metal", "method": {"name": "r²SCAN", "program": "dft", "known_error": "In our tests on 21 metals, its reflectance near 633 nm missed the measured one by 4 percentage points in the median, but by 19 to 28 in copper, TiN and AuAl₂, and in an earlier test by 38 in VN."}, "notes": ["The spectrum is that of independent particles, without local fields or spin–orbit coupling. The free electrons' damping isn't calculated, but taken as 0.1 eV. The transitions between bands are smeared by 0.1 eV, and their lifetimes, which would smooth peaks and dips, are left out.", "A reflectance is a flat surface's at normal incidence, and the colour is that of its mirror reflection in daylight. They and ε are means over polarisations. The film is free-standing and has that mean ε, and the sunlight is AM1.5G. The sphere is far smaller than the wavelength, and a value for a range is a mean over photon energy.", "These are the figures of the magnetic order that is given, and can change much with that order. The plasma energy and colour can be far off if the moments are false. r²SCAN misplaces the f levels of La, so the transitions from or to them are unreliable.", "The lowest plasmon is taken as the first energy at which ε₁ rises through zero with an ε₂ under 2, or under 5 if that zero is sharp. The strongest peak of energy loss can lie far higher. Over 8 eV ε₁ often grazes zero, so the plasmon can be many eV wide, and another zero could have counted. Its energy hasn't been tested against measurement."], "caution": "The crystal's structure or ground state is in some doubt; see the notes after the results.", "values": {"unscreened_plasma_energy_of_free_electrons_eV": 2.48, "least_unscreened_plasma_energy_over_polarisations_eV": 2.1, "polarisation_of_plasmon_and_onset": "along a", "lowest_plasmon_eV": 12.04, "interband_onset_eV": null, "reflectance_percent": {"450 nm": 59, "550 nm": 57, "633 nm": 53, "650 nm": 52}, "permittivity_at_633_nm": {"ε1": 5.0, "ε2": 23}, "interband_ε2": {"0.5 eV": 37, "0.75 eV": 44, "1 eV": 30, "1.25 eV": 19, "1.5 eV": 18, "2 eV": 23, "3 eV": 7.3, "5 eV": 9.7}, "colour_CIELAB": {"L*": 80, "a*": -3, "b*": -2, "C*": 3}, "sunlight_absorbed_by_an_opaque_piece_percent": 46, "daylight_through_a_10_nm_film_percent": 20, "width_of_hyperbolic_range_eV": 0.0, "absorption_of_a_small_sphere_in_water_um2_per_um3": {"400 to 700 nm": 19, "700 to 1350 nm": 6.1}, "mean_interband_ε2_from_800_to_2500_nm": 29}, "structure": {"cell": {"a": 4.286, "b": 4.64, "c": 11.602}, "sites": [["La", "2a", 0, 0, 0], ["La", "2b", 0.5, 0, 0.2822], ["Ga", "2a", 0, 0, 0.7098], ["Al", "2b", 0.5, 0, 0.5796]], "relaxed_in": "r²SCAN", "starting_structure": "a calculated one from the Alexandria database"}, "ground_state": {"method": "r²SCAN", "program": "dft", "energy_above_hull_meV_per_atom": 21, "magnetic_order": "ferromagnetic", "kind_of_order_is_decided_in_this_method": false}, "notes_on_the_results": {"notes": ["The free electrons' plasma energy is 2.48 eV (2.9 along a, 2.1 along b and 2.4 along c). The plasmon is given for light polarised along a, where the crystal conducts best. That polarisation's ε₁ first rises through zero at 0.50 eV, but with an ε₂ of 54 that is too damped to count as a plasmon. The lowest zero that is sharp, or has little loss, is the plasmon at 12.04 eV.", "Up to 8 eV, the mean ε₂ of the transitions between bands has local peaks of 23 at 2.0 eV and 10 at 5.1 eV. For light polarised along a, the ε₂ of the transitions between bands is already over 1 at 0.3 eV, the lowest energy that is looked at, so no onset is given. A clear window, in which it stays under 1 just above the plasmon, is looked for only where the plasmon lies under 5 eV.", "Between 0.5 and 5 eV, a small sphere of it in water absorbs with its most prominent peak at 3.28 eV, where its cross-section for each volume is 50 μm² per μm³ and ε is −2.2 + 6.4i for the polarisation that absorbs most. The sphere's plasmon needs ε₁ near −3.5 and a small ε₂.", "From 0.69 eV to 1.37 eV, ε₁ is negative for one polarisation and positive for another, and that is the widest of several such stretches. But to count as hyperbolic it has to be larger in size than ε₂ in both, and no such range is 0.05 eV wide. Within that stretch it comes nearest at 0.82 eV, where ε is −18 + 46i along a, 7.8 + 39i along b and 14 + 35i along c.", "The remaining notes are on the crystal's structure and ground state.", "The magnetic order is undecided, since the lowest states are too close to rank with confidence. DFT often gives a metal weak moments that the real one lacks, so this one's may not be real."]}, "run_times": {"this_property": ["r²SCAN single point with independent-particle optics (4 atoms, 1,760 k-points, 880-point k-mesh for the optics, 76 bands, k·p interpolation between the k-points, spin-polarised): 75 s on 16 vCPUs (AMD EPYC)."]}}